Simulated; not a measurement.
{"formula": "Sr3Cu2Sc2O5Se2", "space_group": "I4/mmm", "property": "electronic permittivity and Born charges", "method": {"name": "HSE06 perturbation theory, with the ions held, on the structure from r²SCAN", "program": "dft", "known_error": "In our tests of HSE06 on 19 crystals without moments, the electronic permittivity was typically 2% from the measured one, and at worst 35% too low."}, "notes": ["The indices and the reflectance, at normal incidence, hold well below the gap and above the vibrations, and the polarisability is by Clausius and Mossotti's relation. A single permittivity is a mean over directions, and the single index and the reflectance follow from the mean electronic permittivity. The principal indices are listed lowest first, and the birefringence is their spread.", "Tensors have x along a and y in the plane of a and b, and a Born tensor is that of the atom at its site's listed position, with a row for each direction of the field. An element's sites are numbered in the structure's order.", "The structure's stability wasn't tested in HSE06.", "The remaining notes are on the crystal's structure and ground state.", "r²SCAN binds monovalent Cu in oxides too weakly against divalent Cu and the metal, by about 0.1 eV for each Cu atom in our test against measurement. So it makes Cu₂O unstable against CuO and Cu, though the real one is stable.", "r²SCAN puts Cu's and Ag's filled d levels too high, so such a compound's gap is typically 0.8 to 1.5 eV too narrow, and can close."], "caution": "Some of these results are doubtful; see the notes after them.", "structure": {"cell": {"a": 4.1, "c": 26.681}, "sites": [["Sr", "2a", 0, 0, 0], ["Sr", "4e", 0, 0, 0.1399], ["Cu", "4d", 0, 0.5, 0.25], ["Sc", "4e", 0, 0, 0.4261], ["O", "2b", 0, 0, 0.5], ["O", "8g", 0, 0.5, 0.0834], ["Se", "4e", 0, 0, 0.3045]], "relaxed_in": "r²SCAN", "starting_structure": "a calculated one from the Open Quantum Materials Database"}, "values": {"electronic_permittivity": 5.02, "refractive_index": 2.24, "principal_refractive_indices": [2.171, 2.274, 2.274], "birefringence": 0.102, "reflectance_below_the_gap": 0.146, "electronic_polarisability_Å3_per_formula_unit": 30.7, "electronic_permittivity_tensor": [[5.17, 0, 0], [0, 5.17, 0], [0, 0, 4.71]], "born_charges_e": [{"site": "Sr1", "mean": 2.76, "tensor": [[2.54, 0, 0], [0, 2.54, 0], [0, 0, 3.2]]}, {"site": "Sr2", "mean": 2.58}, {"site": "Cu", "mean": 0.87, "tensor": [[1.07, 0, 0], [0, 1.07, 0], [0, 0, 0.48]]}, {"site": "Sc", "mean": 4.08, "tensor": [[3.96, 0, 0], [0, 3.96, 0], [0, 0, 4.33]]}, {"site": "O1", "mean": -2.77, "tensor": [[-1.73, 0, 0], [0, -1.73, 0], [0, 0, -4.86]]}, {"site": "O2", "mean": -2.75, "tensor": [[-3.71, 0, 0], [0, -2.12, 0], [0, 0, -2.42]]}, {"site": "Se", "mean": -2.02, "tensor": [[-2.18, 0, 0], [0, -2.18, 0], [0, 0, -1.71]]}]}, "ground_state": {"method": "r²SCAN", "program": "dft", "energy_above_hull_meV_per_atom": 9, "magnetic_order": "none"}, "notes_on_the_results": {"notes": ["Those differ slightly, which adds to the error of any difference between the runs, and can by itself fail a check.", "The field's k-mesh was a little too coarse. So HSE06's response is corrected by two thirds of the change that r²SCAN shows from that mesh to a converged one, since HSE06's electronic permittivity changed by about that share in our tests. Uncorrected, the mean electronic permittivity is 4.94."]}, "run_times": {"this_property": ["HSE06 single point (14 atoms, 25 k-points): 11 s on 16 vCPUs (AMD EPYC).", "HSE06 DFPT permittivity and Born charges with their ground state (14 atoms, 25 k-points): 8.9 min on 16 vCPUs (AMD EPYC).", "r²SCAN DFPT permittivity and Born charges with their ground state (14 atoms, 25 k-points): 1.8 min on 4 vCPUs (AMD EPYC).", "r²SCAN DFPT permittivity and Born charges with their ground state (14 atoms, 81 k-points, further k-points of its own for the field's response): 32 s on 16 vCPUs (AMD EPYC).", "Together these used 2.7 vCPU-hours."]}}